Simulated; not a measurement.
{"formula": "BaPd5", "space_group": "P6/mmm", "property": "electron–phonon coupling and superconductivity", "method": {"name": "Harmonic phonons and their coupling to the electrons by linear response in r²SCAN, without spin–orbit coupling, and then the isotropic Eliashberg equations, with an assumed μ* of 0.13, the conventional value (arXiv:cond-mat/9604124), which we take at the phonons' root mean square energy", "program": "dft", "known_error": "In our tests on 39 superconductors it gave 0.3 to 5.5 times the measured transition temperature, and typically 1.3 times, on 20 its λ was typically 1.5 times the value inferred from experiment, and a few metals that hardly superconduct, or don't, got transitions of up to 12 K."}, "notes": ["The mesh of phonons stands for a supercell 11 Å wide. The electrons' smearing of 0.4 eV, with which the phonons were calculated, can hide a weak charge-density wave. For the sums over the Fermi surface, the phonons and their coupling were interpolated onto a much denser mesh.", "Spin fluctuations are left out, and if they are strong here they would lower the transition, or remove it.", "A transition temperature of zero means that none was found down to 0.1 K.", "Our own script gets the gap at 0 K, which is Δ and not 2Δ, from the isotropic transition by Mitrović's fit, the coherence length from that gap, and the penetration depth from λ and the plasma energy, as means over directions for a crystal without defects."], "caution": "Some of these results are doubtful; see the notes after them.", "values": {"electron_phonon_coupling_lambda": 0.38, "lambda_by_the_element_that_moves": {"Ba": 0.06, "Pd": 0.32}, "three_lowest_branches_share_of_lambda_percent": 36, "most_strongly_coupled_share_of_the_zone_that_gives_half_of_lambda_percent": 43, "superconducting_temperature_K": 0.12, "superconducting_temperature_at_other_mu_star_K": {"0.10": 0.32, "0.16": 0}, "superconducting_temperature_anisotropic_K": 0.24, "superconducting_temperature_by_mcmillans_formula_K": 0.15, "superconducting_temperature_by_allen_and_dynes_formula_K": 0.15, "superconducting_gap_meV": 0.019, "london_penetration_depth_nm": 55, "coherence_length_nm": 3100, "sommerfeld_coefficient_with_phonon_enhancement_mJ_per_K2_per_mol_of_formula_units": 18, "states_of_both_spins_at_fermi_level_per_eV_per_atom": 0.9, "plasma_energy_eV": 4.2, "root_mean_square_fermi_speed_1e6_m_per_s": 0.38, "coupling_weighted_logarithmic_mean_phonon_energy_meV": 9.5, "coupling_weighted_root_mean_square_phonon_energy_meV": 12, "lambda_times_mean_square_phonon_energy_meV2": 56, "phonon_energy_below_which_half_of_lambda_lies_meV": 9.7, "highest_phonon_energy_meV": 30}, "structure": {"cell": {"a": 5.547, "c": 4.354}, "sites": [["Ba", "1a", 0, 0, 0], ["Pd", "2c", "1/3", "2/3", 0], ["Pd", "3g", 0.5, 0, 0.5]], "relaxed_in": "r²SCAN", "starting_structure": "a calculated one from the Materials Project"}, "ground_state": {"method": "r²SCAN", "program": "dft", "energy_above_hull_meV_per_atom": 0, "magnetic_order": "none"}, "notes_on_the_results": {"notes": ["The anisotropic transition temperature is from equations that let the gap vary over the Fermi surface, and follow the density of states away from the Fermi level. At a quarter of that temperature, the middle 90% of the states at the Fermi level have gaps of 0.013 to 0.049 meV, a spread of 118% of their mean. With a transition under 1 K, that spread is unsure, and isn't among the values.", "With an eighth of the points on the mesh for the Fermi surface, λ comes out within 1%, and the transition within 0.1 K. The full mesh's density of states is within 3% of the converged one. The phonons' own mesh wasn't refined. At q = (0, 0, 0.5) and q = (0.5, 0, 0.5) in the reciprocal axes of the cell that is given, where a distortion would double the primitive cell, the phonons are merely interpolated, so an instability there could be missed."]}, "run_times": {"this_property": ["r²SCAN single point, 2 runs (6 atoms): 5 s (96 k-points) and 8 s (972 k-points) on 4 vCPUs.", "r²SCAN relaxation (6 atoms, 441 k-points, 3 steps): 18 s on 4 vCPUs (Intel Xeon Platinum 8259CL).", "r²SCAN DFPT electron–phonon coupling with its ground state, Boltzmann resistivity and Eliashberg equations (6 atoms, 324 k-points, 12-point q-mesh, 6,144-point fine k- and q-mesh): 9.2 min on 16 vCPUs (AMD EPYC).", "Together these used 2.5 vCPU-hours."]}}